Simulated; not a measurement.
{"formula": "Sr2Sn", "space_group": "Pnma", "property": "point defect", "of": {"defect": "Sb on Sn's site"}, "method": {"name": "HSE06 supercell at one k-point, with the atoms held where r²SCAN left them after a search in PBEsol, and corrected for its size", "program": "VASP 6.6.1, with our DFT code for the band gap and the permittivities, and pydefect 0.10.1 for the correction"}, "notes": ["Only the nearest neighbours are listed, so longer bonds may be left out.", "A shallow level's depth isn't the hybrid's own, since the model takes its mass and permittivity from the study in r²SCAN."], "caution": "Some of these results are doubtful; see the notes after them.", "values": {"host_band_gap_eV": 0.59, "stable_charges": [1, 0], "transition_levels": [{"charges": "+1/0", "above_valence_band_eV": 0.59, "below_conduction_band_eV": 0.0, "kind": "shallow donor"}]}, "structure": {"cell": {"a": 8.462, "b": 5.377, "c": 10.102}, "sites": [["Sr", "4c", 0.0205, 0.25, 0.1793], ["Sr", "4c", 0.1544, 0.25, 0.5745], ["Sn", "4c", 0.2518, 0.25, 0.8941]], "relaxed_in": "r²SCAN", "starting_structure": "a measured one from the Crystallography Open Database"}, "ground_state": {"method": "r²SCAN", "program": "our DFT code", "energy_above_hull_meV_per_atom": 0, "magnetic_order": "none"}, "notes_on_the_results": {"notes": ["Charges from +1 to −1 were calculated, in a supercell of 48 atoms whose images lie 13.2 Å apart. There, at one mean-value k-point, away from Γ, VASP relaxed ten defect structures with PBEsol, and then, with r²SCAN, the best at each charge that the defect held. A relaxation stops, often at its first step in the second functional, once it is predicted to gain under 4 meV more in the first or 8 meV in the second, and that gain is counted. One that runs out of steps may have up to 50 meV left. The size correction (after Kumagai and Oba) uses a static permittivity of 21 to 25 by axis, from our DFT code's perturbation theory with r²SCAN. That functional gives this crystal a direct gap of only 0.52 eV, so the permittivity is a rough one, from a coarse k-mesh that avoids the points of high symmetry.", "VASP then ran HSE06 on two of the defect's structures and on the perfect cell, with the atoms held. Those are the states that were stable in r²SCAN or might become so, and the hybrid hasn't tested any other charge. The valence-band top is the perfect cell's highest level, moved by r²SCAN's step from its k-point to the true top, and the gap of 0.6 eV is HSE06's by our DFT code. These values leave out spin–orbit coupling, which narrows the ground state's gap by 0.02 eV.", "As the Fermi level rises through the gap, the defect's charge goes from +1 to 0. (+1/0) is shallow: no deeper state of its electron was found, and a hydrogen-like model with a calculated band mass of 0.26 free-electron masses binds it by under 0.01 eV. No negative state was found to be stable in the gap.", "Counting from the valence-band top, the study from r²SCAN's energies, in the same gap, has (+1/0) shallow, under 0.01 eV from the conduction-band bottom by a hydrogen-like model.", "At a charge of +1, it has 9 Sr at 3.34 to 4.02 Å, where Sn had 9 Sr at 3.33 to 3.96 Å.", "In HSE06 some of the charge is in a band at a charge of 0, so that state is left out.", "At a charge of −1 the extra electrons spread widely from each of the search's usual starting structures that settled in PBEsol, whose conduction band lies too low. So four distorted starting structures were relaxed again at a k-point where that band lies 0.22 eV higher. None gave a settled structure with those electrons localised in the gap. A DX centre isn't ruled out.", "These further numbers aren't settled. A state at a charge of 0 isn't counted, since some of the charge is in a band. If it is counted, then by HSE06's own states, at +1 and 0, (+1/0) lies 0.26 eV inside the conduction band. The energy of so spread an electron depends on the cell. At its one k-point, the perfect crystal's lowest empty level lies 0.44 eV above the conduction-band bottom, and the electron gains up to 0.07 eV by exchange with itself.", "The remaining notes are on the crystal's structure and ground state.", "Learned potentials relaxed some other structures of this formula and put them higher, and DFT didn't calculate them, so one may still be lower.", "At its size, the gap in r²SCAN is typically 20 to 40% too narrow, by our tests, and can be under half the real one."], "on_the_method": {"known_error": "Twenty donors' levels were 0.13 eV from measured ones on average, but the eight deeper than 0.1 eV were 0.3 off and the worst 1.2."}}, "run_times": {"this_property": ["Our DFT code, r²SCAN single point, 2 runs (12 atoms): 14 s (24 k-points) and 25 s (90 k-points) on 4 vCPUs (Intel Xeon).", "Our DFT code, HSE06 single point with band energies (12 atoms, 32 k-points, bands at 2 k-points): 91 s on 32 vCPUs (AMD EPYC).", "Our DFT code, r²SCAN single point with band energies (12 atoms, 54 k-points, bands at 4 k-points): 20 s on 4 vCPUs (Intel Xeon).", "Our DFT code, r²SCAN DFPT permittivity and Born charges with their ground state (12 atoms, 24 k-points): 2.7 min on 16 vCPUs (AMD EPYC).", "Our DFT code, r²SCAN DFPT Γ-point phonons with their ground state (12 atoms, 24 k-points): 6.1 min on 16 vCPUs (AMD EPYC).", "pydefect, finite-size charge corrections, 10 runs: 2 to 3 s each on 4 vCPUs (AMD EPYC), summing to 26 s.", "Its runs, timed or not, include those on the perfect crystal, and the semilocal search for the defect's structures."]}}